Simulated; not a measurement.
{"material": "amorphous Ti₀.₆Hf₀.₄O₁.₄₅N₀.₃₆ on 4H-SiC", "family": "amorphous insulators on GaN and silicon carbide", "design": {"channel": "4H-SiC", "host": "Ti", "guest": "Hf", "share": 0.4, "nitrogen": 0.2}, "what": "one cell of amorphous Ti₀.₆Hf₀.₄O₁.₄₅N₀.₃₆", "formula": "Hf15Ti22N14O53", "method": "Quenched from the melt with the learned potential PET-MAD, which also gave the vibrations, and relaxed with its cell in r²SCAN (our DFT code). The gap with vibrations is from one snapshot, so its difference from the gap at rest is noisy. A gap is at Γ. It passes over one filled level for every 20 anions, and up to as many empty ones that are spread over fewer than ten atoms. The optical permittivity is from r²SCAN in VASP.", "check_against_measurements": {"summary": "Barriers for holes were compared with 18 photoemission values from three groups, mostly of simple oxides on GaN. A change of insulator within one group's values was 0.63 eV off, against 1.03 eV for predicting no change, but among the metal oxides alone it was hardly better than predicting no change. Barriers for electrons failed the same check (1.6 eV off, no better than no change), and oxynitrides, the interface's own dipole and the other properties are unchecked.", "properties": {"barrier for holes": {"bar": "missed, with an error in a change of 0.63 eV, where 0.5 was allowed and predicting no change gives 1.03", "least_change_taken_as_resolved": "0.65 eV"}}, "failed": {"barrier for electrons": "an error in a change of 1.63 eV, against a bar of 0.50 and 1.60 for predicting no change"}}, "known_limit": "Against 12 measured cases on GaN and SiC, ten of this method's conduction edges were within about 0.8 eV, as often high as low. MgO's was about 3 eV too low, and that of an oxide of Al and Ti 1.5 eV too high. So a change in the barrier for electrons between insulators was no better than predicting none.", "caveats": ["By our own rule, a cell is partly crystallised if its cations' strongest Bragg peak is over half a perfect crystal's. Glassy ones have 0.15 to 0.4 of it, and some lie between.", "The hybrid's gaps of these glasses can miss those of real films by about 2 eV either way. Silica's is 9.9 eV against a measured 8.9 (Afanas'ev and Stesmans, 2000), and MgO's barriers on GaN are 2.3 eV for holes and 0.1 for electrons, against a measured 1.2 and 2.8 (Supardan and colleagues, 2019)."], "quench_ps": 14.4, "partly_crystallised": false, "density_g_cm3": 6.179, "optical_permittivity_zz": 5.799, "gap_ev": {"r2scan": 2.596, "hse06": 3.578, "dielectric_dependent_pbe0": 3.683, "dielectric_dependent_pbe0_with_vibrations": 3.417}, "cations": {"Hf": {"anions_around": 6.667, "median_bond_angstrom": 2.137}, "Ti": {"anions_around": 5.682, "median_bond_angstrom": 1.97}}, "largest_force_left_ev_angstrom": 0.036, "structure_from_learned_potential": {"lattice_angstrom": [[10.863, 0.0, 0.0], [0.0, 10.863, 0.0], [0.0, 0.0, 10.863]], "sites_fractional": [["N", 0.4871, 0.3158, 0.9202], ["O", 0.9658, 0.3682, 0.2436], ["Ti", 0.123, 0.772, 0.0284], ["O", 0.2179, 0.165, 0.702], ["Hf", 0.93, 0.9058, 0.8928], ["Ti", 0.3149, 0.5921, 0.12], ["O", 0.6109, 0.7574, 0.6461], ["O", 0.9449, 0.6002, 0.3978], ["Ti", 0.5856, 0.2773, 0.467], ["O", 0.2267, 0.1588, 0.9738], ["O", 0.2994, 0.4208, 0.639], ["O", 0.1899, 0.354, 0.8541], ["Ti", 0.5497, 0.7971, 0.0928], ["O", 0.5334, 0.9472, 0.1985], ["O", 0.3091, 0.5532, 0.3118], ["Ti", 0.7746, 0.7782, 0.2787], ["Hf", 0.6954, 0.0514, 0.1029], ["N", 0.4332, 0.4419, 0.141], ["Ti", 0.9959, 0.7533, 0.4145], ["O", 0.9394, 0.7855, 0.2422], ["Ti", 0.2314, 0.5022, 0.7805], ["O", 0.0959, 0.1366, 0.2214], ["Hf", 0.9667, 0.9773, 0.2178], ["Hf", 0.3532, 0.7255, 0.8673], ["O", 0.9562, 0.4754, 0.9756], ["Ti", 0.4635, 0.0862, 0.2663], ["O", 0.9104, 0.9978, 0.5882], ["O", 0.8147, 0.6407, 0.619], ["Ti", 0.5929, 0.8905, 0.8224], ["O", 0.3805, 0.8569, 0.4795], ["O", 0.5999, 0.12, 0.3829], ["Ti", 0.4363, 0.7697, 0.6053], ["O", 0.3072, 0.9822, 0.2444], ["Hf", 0.3101, 0.3538, 0.2791], ["O", 0.0881, 0.9013, 0.3563], ["O", 0.3102, 0.7579, 0.0498], ["Ti", 0.0563, 0.0517, 0.635], ["Hf", 0.8268, 0.472, 0.3415], ["O", 0.558, 0.0496, 0.7992], ["O", 0.1767, 0.7965, 0.8552], ["O", 0.1397, 0.6822, 0.5098], ["Hf", 0.0373, 0.2539, 0.3765], ["Hf", 0.2998, 0.2445, 0.5578], ["N", 0.7034, 0.7339, 0.1159], ["Hf", 0.2449, 0.9694, 0.4261], ["O", 0.9887, 0.2189, 0.6693], ["N", 0.9622, 0.7867, 0.7102], ["Hf", 0.7697, 0.0263, 0.4388], ["N", 0.7652, 0.9523, 0.2564], ["O", 0.9729, 0.2417, 0.919], ["N", 0.7237, 0.2619, 0.7707], ["N", 0.4571, 0.3667, 0.399], ["Ti", 0.9074, 0.6118, 0.7668], ["Ti", 0.1318, 0.7579, 0.6826], ["O", 0.7675, 0.9011, 0.8024], ["O", 0.1903, 0.4045, 0.1314], ["N", 0.194, 0.3582, 0.431], ["O", 0.5681, 0.1793, 0.16], ["O", 0.5705, 0.5011, 0.7187], ["Ti", 0.2109, 0.0661, 0.1262], ["O", 0.4274, 0.8619, 0.7498], ["O", 0.6935, 0.4205, 0.4921], ["O", 0.0871, 0.5808, 0.748], ["Ti", 0.1153, 0.1927, 0.8458], ["Hf", 0.2756, 0.5495, 0.4986], ["N", 0.3108, 0.6612, 0.6818], ["O", 0.7494, 0.1923, 0.5413], ["O", 0.5288, 0.7471, 0.9257], ["O", 0.8706, 0.0029, 0.0433], ["O", 0.1654, 0.9122, 0.604], ["Ti", 0.8042, 0.8274, 0.6278], ["N", 0.8347, 0.8261, 0.4543], ["Hf", 0.3191, 0.3376, 0.997], ["Hf", 0.6441, 0.5829, 0.5765], ["O", 0.3616, 0.1233, 0.422], ["Hf", 0.5233, 0.5356, 0.3054], ["N", 0.9581, 0.7354, 0.9736], ["Ti", 0.5617, 0.3446, 0.7711], ["O", 0.6131, 0.9406, 0.9876], ["O", 0.6755, 0.9708, 0.5943], ["O", 0.4665, 0.6122, 0.4919], ["Ti", 0.6444, 0.1238, 0.6778], ["O", 0.3406, 0.2012, 0.1735], ["O", 0.7729, 0.6435, 0.8562], ["Ti", 0.8571, 0.3084, 0.6327], ["O", 0.134, 0.629, 0.1353], ["O", 0.137, 0.1219, 0.4873], ["O", 0.7482, 0.2257, 0.0259], ["N", 0.5114, 0.2378, 0.6251], ["O", 0.8747, 0.5643, 0.1767], ["O", 0.6854, 0.6295, 0.368], ["N", 0.1041, 0.9344, 0.0779], ["Hf", 0.6016, 0.349, 0.0772], ["O", 0.8787, 0.4365, 0.7447], ["O", 0.0474, 0.0279, 0.8106], ["Ti", 0.0251, 0.4858, 0.1232], ["O", 0.666, 0.421, 0.2444], ["O", 0.9128, 0.1112, 0.3536], ["N", 0.3122, 0.5443, 0.9327], ["Ti", 0.8316, 0.3318, 0.9121], ["O", 0.4686, 0.6756, 0.1904], ["O", 0.7236, 0.4573, 0.9873], ["Ti", 0.8131, 0.6279, 0.0218], ["O", 0.9164, 0.3574, 0.4726]]}, "structure_after_r2scan": {"lattice_angstrom": [[10.866, 0.03, -0.017], [0.03, 10.838, 0.028], [-0.017, 0.028, 10.895]], "sites_fractional": [["N", 0.488, 0.3163, 0.9202], ["O", 0.9663, 0.3682, 0.2443], ["Ti", 0.1232, 0.7733, 0.0298], ["O", 0.2164, 0.1623, 0.7019], ["Hf", 0.9275, 0.9096, 0.8942], ["Ti", 0.3163, 0.5926, 0.1224], ["O", 0.6067, 0.757, 0.6477], ["O", 0.9429, 0.601, 0.3982], ["Ti", 0.585, 0.277, 0.4679], ["O", 0.2261, 0.1596, 0.9752], ["O", 0.3023, 0.4195, 0.6376], ["O", 0.1936, 0.352, 0.8494], ["Ti", 0.5513, 0.7974, 0.0922], ["O", 0.5333, 0.9491, 0.1955], ["O", 0.3081, 0.5522, 0.3108], ["Ti", 0.7749, 0.7811, 0.2802], ["Hf", 0.6943, 0.0516, 0.1004], ["N", 0.4325, 0.4426, 0.1391], ["Ti", 0.9969, 0.754, 0.4143], ["O", 0.9391, 0.7876, 0.2437], ["Ti", 0.2333, 0.5029, 0.779], ["O", 0.0982, 0.1372, 0.224], ["Hf", 0.9673, 0.979, 0.2185], ["Hf", 0.3511, 0.7261, 0.869], ["O", 0.9602, 0.4782, 0.9754], ["Ti", 0.4648, 0.0874, 0.2666], ["O", 0.9107, 0.9988, 0.5903], ["O", 0.8121, 0.6406, 0.6176], ["Ti", 0.5913, 0.8876, 0.8222], ["O", 0.3813, 0.8599, 0.4815], ["O", 0.5986, 0.1192, 0.3851], ["Ti", 0.4341, 0.7701, 0.6072], ["O", 0.3082, 0.9831, 0.2463], ["Hf", 0.3101, 0.3517, 0.2788], ["O", 0.09, 0.9004, 0.3548], ["O", 0.3095, 0.7576, 0.0499], ["Ti", 0.0574, 0.0509, 0.6361], ["Hf", 0.8273, 0.4733, 0.3399], ["O", 0.5544, 0.0475, 0.7959], ["O", 0.1741, 0.7948, 0.8555], ["O", 0.1399, 0.6812, 0.5095], ["Hf", 0.0367, 0.2545, 0.3776], ["Hf", 0.3, 0.2432, 0.5606], ["N", 0.7055, 0.7359, 0.117], ["Hf", 0.2447, 0.9708, 0.4252], ["O", 0.9872, 0.219, 0.6701], ["N", 0.9609, 0.7842, 0.7119], ["Hf", 0.7703, 0.0279, 0.4387], ["N", 0.7642, 0.9543, 0.2569], ["O", 0.9744, 0.2441, 0.9195], ["N", 0.7216, 0.2593, 0.7686], ["N", 0.4599, 0.3659, 0.3952], ["Ti", 0.9056, 0.6062, 0.7615], ["Ti", 0.1309, 0.7555, 0.6826], ["O", 0.7664, 0.9011, 0.8023], ["O", 0.191, 0.4026, 0.1305], ["N", 0.1956, 0.3578, 0.4312], ["O", 0.5725, 0.1813, 0.1632], ["O", 0.5722, 0.4998, 0.7171], ["Ti", 0.2124, 0.0676, 0.1274], ["O", 0.4244, 0.8608, 0.7513], ["O", 0.6917, 0.4215, 0.4907], ["O", 0.0855, 0.5785, 0.7472], ["Ti", 0.116, 0.1928, 0.8469], ["Hf", 0.2752, 0.5475, 0.4967], ["N", 0.3093, 0.6595, 0.6841], ["O", 0.7487, 0.1921, 0.5412], ["O", 0.5285, 0.7459, 0.9269], ["O", 0.8709, 0.0045, 0.0445], ["O", 0.1626, 0.9092, 0.6036], ["Ti", 0.8062, 0.8271, 0.6287], ["N", 0.8375, 0.8281, 0.4556], ["Hf", 0.319, 0.3387, 0.9948], ["Hf", 0.6418, 0.5836, 0.5743], ["O", 0.3608, 0.1253, 0.4217], ["Hf", 0.5239, 0.5367, 0.3048], ["N", 0.9559, 0.7426, 0.9817], ["Ti", 0.5601, 0.3432, 0.7692], ["O", 0.6124, 0.9405, 0.9856], ["O", 0.6772, 0.9698, 0.5934], ["O", 0.464, 0.6107, 0.4921], ["Ti", 0.6434, 0.1208, 0.6776], ["O", 0.3441, 0.2004, 0.1718], ["O", 0.7784, 0.642, 0.8564], ["Ti", 0.8551, 0.3062, 0.6312], ["O", 0.135, 0.6286, 0.1355], ["O", 0.1363, 0.1208, 0.4885], ["O", 0.7458, 0.224, 0.0212], ["N", 0.5097, 0.2358, 0.6247], ["O", 0.8768, 0.5648, 0.1759], ["O", 0.6841, 0.6321, 0.3693], ["N", 0.1068, 0.9359, 0.0798], ["Hf", 0.6025, 0.3505, 0.077], ["O", 0.874, 0.4329, 0.7457], ["O", 0.0475, 0.0278, 0.8121], ["Ti", 0.0275, 0.4851, 0.1227], ["O", 0.6669, 0.4255, 0.2417], ["O", 0.9145, 0.1104, 0.3544], ["N", 0.3093, 0.5443, 0.9329], ["Ti", 0.8297, 0.3317, 0.9106], ["O", 0.469, 0.6761, 0.19], ["O", 0.727, 0.4555, 0.9871], ["Ti", 0.8182, 0.6316, 0.0228], ["O", 0.9149, 0.3566, 0.472]]}, "run_times": ["r²SCAN and HSE06 on the channel's crystal in our DFT code (8 atoms): 8 s on 16 vCPUs (Intel Xeon).", "melt, quench and vibrations of the glass with PET-MAD, 6 runs (104 atoms): 2,111 to 2,262 s each on 4 vCPUs (AMD EPYC).", "r²SCAN relaxation of the glass in our DFT code, 6 runs (104 atoms): 177 to 877 s each on 16 vCPUs (AMD EPYC, Intel Xeon).", "levels of the glass in our DFT code, once with HSE06 and twice with dielectric-dependent PBE0, 6 runs (104 atoms): 385 to 1,168 s each on 16 vCPUs (AMD EPYC, Intel Xeon).", "melt and quench of the insulator on the channel with PET-MAD, 10 runs (278 atoms): 1,359 to 2,768 s each on 16 vCPUs (AMD EPYC).", "r²SCAN relaxation of the stack in our DFT code, 10 runs (374 atoms): 246 to 923 s each on 16 vCPUs (AMD EPYC, Intel Xeon)."]}